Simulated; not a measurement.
{"film": "amorphous In–Ga–Zn oxide (In:Ga:Zn = 2:3:1)", "defect": "an added water molecule", "series": "Water molecules in amorphous In–Ga–Zn oxide (In:Ga:Zn = 2:3:1), from site to site", "method": "Plane-wave PAW DFT in our DFT code, at the one k-point (¼, ¼, ¼) and at the film's own fixed lattice. r²SCAN found the structures, with the middle of a smooth cutoff at 330 eV in the searches and then at 540 eV. HSE06, DD-PBE0 and HISS are single points at those structures, at 510 eV. DD-PBE0 has 1/ε∞ = 0.282 of exact exchange, by the film's calculated ε∞, and HISS is a double range-separated hybrid. An even number of electrons was relaxed without spin, and then tested for a lower magnetic state in r²SCAN, but not in the hybrids. \"HSE06, relaxed\" is no single point, but has each structure converged again in HSE06. At each charge DFT relaxed starting structures about the site. Where a first round of those gave a form of the wanted sort, with an even number of electrons, a learned potential proposed more. The lowest form of that sort was taken, which needn't be the lowest in the cell. Where hops were searched, it then settled, step by step, into any lower minimum that it reaches with its charge kept, either over less than 0.2 eV or, if that minimum is no hop away, by a way no higher than its lowest hop. The film wasn't annealed about it. Only the neutral molecule was searched, whole or split into two hydroxyls. For those, each H in turn was also tried on every O within 6 Å of the chosen one, so they needn't be neighbours. The first starts lay within about 3.5 Å of the chosen O, and were followed wherever they relaxed to. No dispersion correction was added, which would lower a molecule's energy in the film. Its turning and rattling are treated as harmonic vibrations, which is crude in a wide void. A formation energy counts from the free molecule at rest. The edges are from a 2×2×2 mesh through Γ. Electrons that spread over more than a quarter of the atoms are the band's, and give no value. Atoms' charges and spins, lengths and harmonic wavenumbers are r²SCAN's, the last with all but the defect's own atoms held. A free energy adds the ideal gases, those atoms' modes and an O₂'s spin states, less the chosen O's three modes for each O of the film that those atoms include or replace, and no other change in the film's vibrations or edges. To see whether the glass itself had relaxed, each of r²SCAN's forms was undone and relaxed, which can miss a gain. A form one hop away wasn't, and may include one. It's the end of a hop that was recorded, and others may end lower. In, Ga and Zn count as bonded to O, F or N within 2.65, 2.35 and 2.5 Å, and to Cl within 0.35 more. Two anions are bonded within 2.1 Å, or 2.3 with Cl. A metal's count of O leaves out an added O₂. Its bond to O is broken or made if it passes that length by 0.15 Å on both sides. Coordinates are in Å from the middle of the defect's anions, or from the O that has most of a lone hole, as are a form's distances to the chosen site and to other forms. The film's change leaves out any atom that is added or taken out, with its bonds.", "film's_making": "The film is modelled by 8 cubic, periodic and stoichiometric cells of 174 atoms, with no surface and no hydrogen of their own. A learned potential cooled each from a melt, at 10 K/ps from 1,900 to 700 K, at no pressure. r²SCAN relaxed the cells to zero pressure, though a cube keeps a shear stress of about 1 GPa, and aged them: it put a vacancy (neutral, and +2) or a proton at each O, or a hydride beside each metal atom, relaxed, undid that and relaxed again, and kept any form that was over 0.04 eV lower with no O–O or metal–metal bond. A wider search can still find lower ones. A sputtered or ALD film isn't made so, and its structure may differ.", "known_errors": "At 30 sites of ten such defects in three compositions, r²SCAN's search was repeated with up to twice the starts and other random shakes. Of their 55 forms, 51 kept their energy within 0.05 eV. The other four differed by 0.3 to 0.5 eV (20 to 35% of r²SCAN's mean gap), two each way, so a search can miss a lower form. In cells four times as large, relaxed again in r²SCAN at the lower cutoff and with no new search, 55 formation energies moved by 0.13 eV, and 39 levels by 0.12 (root mean squares; both about 9% of that gap). Those of charged added O, of two holes and of two trapped electrons moved by up to 0.5. At the same structures, 16 r²SCAN levels differed in VASP by 0.04 eV, and 47 formation energies by 0.08 (root mean squares; 3 and 6% of that gap).", "lab_check": "No energy or level of this defect in an amorphous film was compared with a measurement, so those and their trends with composition are unchecked. In crystals, the enthalpies of making Zn(OH)₂, GaOOH and In(OH)₃ from their metals' oxides and water vapour were compared with measured ones, at 298 K and with r²SCAN's harmonic modes. HSE06's were 20% off (0.14 eV for each H₂O; a root mean square), within our bar of 0.2 eV, DD-PBE0's 19%, HISS's 18% and r²SCAN's 6%. HSE06's changes between metals were off by 97% of the measured changes (0.2 eV), which misses our bar of 50%, mostly as it binds GaOOH's water too weakly. The other hybrids' were about as far off, and r²SCAN's by 25%.", "cell": {"atoms": "In24 Ga36 Zn12 O102", "side_Å": 12.98, "film's_density_g/cm³": 5.81}, "site": "cell 2, site 138, an O that was chosen beside its cell's widest void", "cell's_gap_eV": {"r²SCAN": 1.59, "HSE06": 2.67, "DD-PBE0": 3.68, "HISS": 3.64, "HSE06, relaxed": 2.68}, "charges": [{"charge": "0", "starting_structures": "175", "it_is": "a whole molecule", "its_anions": [{"atom": "O", "its_metals_(and_how_many_O_each_has)": "In at 2.26 Å (6 O)", "Bader_charge_e": -1.29}], "hydrogen": [{"nearest_O_Å": 1.004, "next_O_Å": 1.57, "between_those_O_Å": 2.54, "nearest_O's_metals": "In at 2.26 Å (6 O)", "other_H_Å": 1.517, "Bader_charge_e": 0.63}, {"nearest_O_Å": 0.988, "next_O_Å": 1.77, "between_those_O_Å": 2.7, "nearest_O's_metals": "In at 2.26 Å (6 O)", "other_H_Å": 1.517, "Bader_charge_e": 0.62}], "from_the_chosen_site_Å": 2.49, "film's_change": {"furthest_move": "Zn by 0.65 Å", "move_over_0.5_Å": "1 Zn", "bonds_broken": "1 Zn–O", "bonds_made": "1 Zn–O"}, "its_own_atoms'_wavenumbers_cm⁻¹": [3278, 2972, 1660, 961, 814, 632, 398, 280, 167], "formation_energy_eV": {"r²SCAN": -0.6, "HSE06": -0.22, "DD-PBE0": -0.24, "HISS": -0.24}, "to_add_for_a_free_energy_eV": {"against": "0.01 bar of H₂O", "100 °C": 0.84}, "lowest_form_of_the_other_sort": {"it_is": "two hydroxyls", "its_anions": [{"atom": "O", "its_metals_(and_how_many_O_each_has)": "Ga at 2.06 Å (6 O), Ga at 2.10 Å (5 O), In at 2.41 Å (6 O)", "Bader_charge_e": -1.29}, {"atom": "O", "its_metals_(and_how_many_O_each_has)": "Ga at 2.04 Å (6 O), In at 2.14 Å (5 O)", "Bader_charge_e": -1.26}], "hydrogen": [{"nearest_O_Å": 0.968, "next_O_Å": 2.46, "between_those_O_Å": 3.23, "nearest_O's_metals": "Ga at 2.04 Å (6 O), In at 2.14 Å (5 O)", "other_H_Å": 2.86, "Bader_charge_e": 0.58}, {"nearest_O_Å": 0.971, "next_O_Å": 2.2, "between_those_O_Å": 2.93, "nearest_O's_metals": "Ga at 2.06 Å (6 O), Ga at 2.10 Å (5 O), In at 2.41 Å (6 O)", "other_H_Å": 2.86, "Bader_charge_e": 0.59}], "from_the_chosen_site_Å": 1.21, "film's_change": {"furthest_move": "O by 1.22 Å", "move_over_0.5_Å": "2 O and 1 Ga", "bonds_broken": "1 In–O and 2 Ga–O", "bonds_made": "3 Ga–O"}, "atoms_within_3.5_Å_xyz": "O -0.66 -0.32 -1.21; O 0.66 0.32 1.21; H -0.56 0.65 -1.14; Ga 0.96 -1.10 -0.22; H 1.05 1.20 1.16; Ga -1.89 -0.85 0.41; O -0.42 -2.03 0.79; O 2.44 0.06 -0.88; O -2.50 0.93 0.22; O 1.45 -2.30 -1.54; O 0.67 2.06 -2.30; O 2.49 -1.69 1.10; In 1.51 -0.82 2.81; Ga 2.34 1.81 -1.57; Ga -2.19 2.36 1.37", "its_own_atoms'_wavenumbers_cm⁻¹": [3706, 3651, 994, 845, 702, 615, 425, 395, 361, 329, 283, 228], "formation_energy_eV": {"r²SCAN": -0.54, "HSE06": -0.15, "DD-PBE0": -0.15, "HISS": -0.11, "HSE06, relaxed": -0.16}, "to_add_for_a_free_energy_eV": {"against": "0.01 bar of H₂O", "100 °C": 0.84}}}], "two_hydroxyls_over_the_whole_molecule_eV": {"r²SCAN": 0.05, "HSE06": 0.07, "DD-PBE0": 0.08, "HISS": 0.14}, "notes": ["At charge 0, relaxing in HSE06 led to another structure, with a move of 0.6 Å, so that has no value."], "note_on_the_runs": "A run of rough relaxations has up to four, with the time of all and the steps of the longest.", "run_times": ["rough r²SCAN relaxations of a search, in our DFT code, 47 runs (174 to 177 atoms): 63 to 2,777 s each on 4 vCPUs (AMD EPYC, Intel Xeon).", "relaxations with a learned potential, and not DFT (177 atoms): 6 s on one shared H100.", "r²SCAN relaxation and single point, in our DFT code, 4 runs (174 to 177 atoms): 192 to 535 s each on 8 vCPUs (AMD EPYC, Intel Xeon).", "single points in HSE06, DD-PBE0, HISS, with the search for lower states, in our DFT code, 2 runs (177 atoms): 44 to 66 s each on one H100.", "HSE06 relaxation and single point, in our DFT code, 2 runs (177 atoms): 26 to 49 s each on one H100.", "r²SCAN force constants by finite differences, in our DFT code, 3 runs (174 to 177 atoms): 551 to 1,820 s each on 8 vCPUs (Intel Xeon).", "the molecule H₂O in each method, with its modes, in our DFT code (3 atoms): 160 s on 8 vCPUs (AMD EPYC).", "single points in HSE06, DD-PBE0, HISS, with the search for lower states, in our DFT code (174 atoms): 1,868 s on 16 vCPUs (Intel Xeon).", "HSE06 relaxation and single point, in our DFT code (174 atoms): 1,232 s on 16 vCPUs (Intel Xeon).", "single points in r²SCAN, HSE06, DD-PBE0, HISS, with the search for lower states, in our DFT code (174 atoms): 2,889 s on 32 vCPUs (AMD EPYC).", "single points in HSE06, with the search for lower states, in our DFT code (174 atoms): 39 s on one H100."]}